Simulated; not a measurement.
{"formula": "Cs2KUTe4", "space_group": "P2/m", "property": "refractive index and optical absorption", "method": {"name": "r²SCAN+rVV10 by independent particles, moved to HSE06's gap, without excitons, local fields, phonons or spin–orbit coupling", "program": "dft", "known_error": "We have no test on magnets, and in our tests on 54 other crystals with direct gaps over 1.2 eV, it missed the refractive index measured below the gap by 3% on average."}, "notes": ["Spin–orbit coupling, which is left out, splits a partly filled f shell, and may change the gap and this spectrum markedly.", "The onsets share the error of HSE06's gap. We have no test on such magnets, and in our tests on four magnetic dioxides of actinides HSE06 missed the measured gap by 0.3 eV on average.", "The remaining notes are on the crystal's structure and ground state.", "A partly filled 5f shell has several states in r²SCAN, and a calculation can end in one that is up to 0.1 eV per atom above the lowest, with another gap and another ranking of the magnetic orders.", "The ground state's moments on uranium are the spins alone, without the orbital moments that spin–orbit coupling brings. The real moments on uranium, and their order, may be quite different, or they may vanish.", "r²SCAN+rVV10 can choose the wrong magnetic order, or give one to a crystal that really has none."], "caution": "Some of these results are doubtful; see the notes after them.", "values": {"refractive_index_at_long_wavelengths": 2.52, "electronic_permittivity": 6.36, "refractive_index_at_589_nm": 2.52, "refractive_index_at_589_nm_by_polarisation": {"along b": 2.36, "at 53° from a": 2.33, "at 36° from c": 2.86}, "birefringence_at_long_wavelengths": 0.368, "birefringence_at_589_nm": 0.528, "abbe_number": null, "onset_of_direct_absorption_at_1_per_μm_eV": 1.11, "onset_above_band_gap_eV": 0.17, "onset_of_direct_absorption_at_10_per_μm_eV": 1.7, "direct_absorption_at_589_nm_per_μm": 14, "efficiency_of_an_ideal_solar_cell_0.5_μm_thick_by_direct_absorption_percent": 26.1}, "structure": {"cell": {"a": 8.446, "b": 4.671, "c": 9.088, "beta": 106.57}, "sites": [["Cs", "1a", 0, 0, 0], ["Cs", "1e", 0.5, 0.5, 0], ["K", "1f", 0, 0.5, 0.5], ["U", "1g", 0.5, 0, 0.5], ["Te", "2m", 0.2789, 0, 0.6959], ["Te", "2n", 0.3013, 0.5, 0.3129]], "relaxed_in": "r²SCAN+rVV10", "starting_structure": "a calculated one from the Alexandria database"}, "ground_state": {"method": "r²SCAN+rVV10", "program": "dft", "energy_above_hull_meV_per_atom": 68, "magnetic_order": "antiferromagnetic"}, "notes_on_the_results": {"notes": ["Every transition is moved up by 0.53 eV, which makes the least direct gap 1.04 eV, as in HSE06. The band gap in HSE06 is 0.94 eV, and without phonons nothing is absorbed between the two.", "The transition across r²SCAN+rVV10's least direct gap is weak: its Kane energy 2|p|²/m is 0.02 eV, as a mean over polarisations. The first transition at that point whose mean Kane energy is 1 eV or more lies 2.47 eV higher.", "Some polarisation reaches 1 per μm at 1.06 eV, and at 1.38 eV all of them do, a spread of 0.32 eV. The first polarisation lies at 34° from a and the last at 52° from c, 89° apart.", "Up to 8 eV, the mean ε₂, smoothed by 0.1 eV, has peaks of 3.5 at 2.5 eV, 4.8 at 3.3 eV, 5.1 at 4.0 eV and 5.8 at 7.1 eV.", "Light of 589 nm lies above the direct gap, so the index there is the real part of a complex one, which we haven't tested and which can change fast with the wavelength. The mean index doesn't rise from 656 nm to 486, where it is 2.68 and 2.37, so it has no Abbe number.", "Sunlight (AM1.5G) offers 51.6 mA/cm² above the band gap of 0.94 eV, of which a film 500 nm thick on a mirror, with no reflection at its front, absorbs 43.9 by direct transitions. With only the radiative loss of a perfect absorber with that gap, a film's efficiency would be 26.1%. That is as uncertain as the absorption near the edge.", "The shift exceeds the gap that it corrects, so the strength of the absorption near the edge is uncertain. Where that absorption is strong, the index is uncertain too, even at long wavelengths. In a magnet one shift for all transitions is crude, and those within an ion's own shell, which colour many such crystals, are missing. With uranium, spin–orbit coupling could lower the edge by anything from almost nothing to about 1.2 eV, and no value from this spectrum is corrected for that. If p, d or f levels of uranium and Te form a band edge, spin–orbit coupling mixes them, which can brighten a weak or forbidden transition, though not one that parity forbids, and can shrink the spread between polarisations. r²SCAN+rVV10 misplaces the f levels of uranium, so the transitions from or to them are unreliable.", "The remaining notes are on the crystal's structure and ground state.", "In r²SCAN+rVV10, a gap as narrow as this crystal's is often half the real one, or less."]}, "run_times": {"this_property": ["HSE06 single point with band energies, 2 runs (16 atoms, 12 k-points, bands at 8 k-points, spin-polarised): 7.8 to 12 min each on 32 vCPUs.", "PBEsol+U single point, 3 runs (16 atoms, 4 k-points, spin-polarised): 16 s to 2.8 min each on 4 vCPUs, summing to 3.7 min.", "PBEsol+U search for the lowest filling of the orbitals (16 atoms, 4 k-points, spin-polarised, light settings): 3.5 min on 4 vCPUs (AMD EPYC).", "r²SCAN+rVV10 single point with independent-particle optics, 2 runs (16 atoms, 150 k-points, spin-polarised): 2.8 min (1 k-point for the optics, 54 empty bands) and 85 min (137 empty bands, k·p interpolation between the k-points) on 16 vCPUs (Intel Xeon).", "Together these used 35 vCPU-hours."]}}